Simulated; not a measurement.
{"formula": "BiSnSbO6", "space_group": "P312", "property": "point defect", "of": {"defect": "Zr on Bi's site"}, "method": {"name": "r²SCAN supercell at one k-point, searched from several starting structures in PBEsol, corrected for its size, and set against HSE06's band edges", "program": "VASP 6.6.1, with our DFT code for the band edges and the permittivity, and pydefect 0.10.1 for the correction"}, "notes": ["Charges from +1 to −1 were calculated, in a supercell of 72 atoms whose images lie 9.9 Å apart. There, at one mean-value k-point, away from Γ, VASP relaxed nine defect structures with PBEsol, and then, with r²SCAN, the best at each charge that the defect held. A relaxation stops, often at its first step in the second functional, once it is predicted to gain under 4 meV more in the first or 8 meV in the second, and that gain is counted. One that runs out of steps may have up to 50 meV left. The size correction (after Kumagai and Oba) uses a static permittivity of 23 to 25 by axis.", "Where Zr has a partly filled d or f shell, its levels are less sure, since r²SCAN misplaces such a shell.", "Each charge's spin was chosen at a k-point that splits degenerate levels, and in PBEsol unless another came close there, so a higher one may be the true one. Only the nearest neighbours are listed, so longer bonds may be left out. In such a compound of Bi, HSE06's gap may be too wide as well as too narrow, and the levels' depths err with it. The edges' error also passes into the formation energies of charged states, and of those with a shallow or localised carrier.", "The remaining notes are on the crystal's structure and ground state.", "With spin–orbit coupling a gap in r²SCAN is usually too narrow, so it needn't be nearer the real one than the gap without."], "caution": "Some of these results are doubtful; see the notes after them.", "structure": {"cell": {"a": 5.357, "c": 4.965}, "sites": [["Bi", "1a", 0, 0, 0], ["Sn", "1d", "1/3", "2/3", 0.5], ["Sb", "1f", "2/3", "1/3", 0.5], ["O", "6l", 0.3697, 0.01, 0.2791]], "relaxed_in": "r²SCAN", "starting_structure": "a calculated one, made by putting other elements into a structure from the Materials Project or the Crystallography Open Database and relaxing it with the learned potential PET-OMat"}, "values": {"host_band_gap_eV": 3.45, "stable_charges": null, "transition_levels": [{"charges": "+1/0", "above_valence_band_eV": null, "below_conduction_band_eV": null}, {"charges": "0/-1", "above_valence_band_eV": null, "below_conduction_band_eV": null}], "formation_energy_with_fermi_level_at_valence_band_top_eV": {"+1": -0.67, "0": null, "-1": 5.1}, "formation_energy_with_fermi_level_in_mid_gap_eV": 1.05, "growth_for_these_energies": {"favours_the_defect": "most", "chemical_potentials_from_elements_at_0_K_eV": {"Zr": -9.03, "Bi": -2.36}, "in_equilibrium_with": ["the phases into which the crystal would decompose, in its place", "solid BiSbO₄ from the Materials Project", "solid ZrO₂ from the Materials Project", "solid BiSb₃O₈ from our own calculations"]}, "unpaired_electrons": {"+1": 0, "0": 1, "-1": 0}}, "ground_state": {"method": "r²SCAN", "program": "our DFT code", "energy_above_hull_meV_per_atom": 30, "magnetic_order": "none"}, "notes_on_the_results": {"notes": ["Aligned by the mean electrostatic potential, HSE06's valence-band top lies 0.48 eV below r²SCAN's, and its conduction-band bottom 0.21 eV above r²SCAN's, whose gap is 2.76 eV with the supercell's settings. These values leave out spin–orbit coupling, which narrows the ground state's gap by 0.39 eV. Unless it is said below, a deep level stays put while those edges move, so its depth changes by that edge's shift.", "At a charge of +1, it has 6 O at 2.20 Å, where Bi had 6 O at 2.40 Å. At a charge of −1, it has 6 O at 1.91 to 2.28 Å, where Bi had 6 O at 2.40 Å. At a charge of 0 the defect has the localised electron. 30% of its orbital is on one Sb, with 47% in all on five O nearby. The Sb's 6 bonds to O, of 1.99 to 2.07 Å, lengthen by between 0.01 and 0.34 Å.", "These energies put the crystal 30 meV per atom above its competing phases of other formulas, which is within the functional's error, so it is taken as level with them, which narrows the chemical potentials' range or fixes them.", "The following capture's numbers are only for information, and aren't settled, since the energy of one of its two charges isn't. At a charge of 0 the defect can capture a hole from the valence-band top, which frees 2.88 eV. The atoms then move, by 2.4 amu^½ Å in mass-weighted distance, and give 1.42 eV to phonons, so the emission peaks at 1.46 eV. Of that relaxation, 0.29 eV is the correction for the cell's size, mostly for the ions' polarisation beyond it. The motion and its forces are only those within the cell. By the forces that set off that motion, the phonons' mean energy is 60 meV, and so the Huang–Rhys factor is 24. That makes the band 0.69 eV wide at half its height in the cold, and 0.76 eV at 300 K. The two states' parabolas cross 0.37 eV up, which is the classical barrier to capture without light. Any error in HSE06's gap passes into these energies.", "At a charge of 0 the electron is loosely trapped. In our tests such ones came out up to 1.1 eV deeper than in HSE06, so that charge's energy and levels aren't settled.", "These numbers aren't settled, and are only for information. The charges that came out stable are +1, 0 and −1. With the Fermi level at the valence-band top, the formation energy came out at 2.21 eV at a charge of 0. A localised carrier's energy is from an orbital of the distorted cell without it, and moves with its band edge from r²SCAN to HSE06. Counted from the valence-band top, the runs put the level (+1/0) at 2.88 eV and the level (0/−1) at 2.89 eV.", "O₂ is taken as no richer than at 1000 K and 1 bar, and all else is at 0 K. With the Fermi level less than 0.67 eV above the valence-band top its energy is below zero, so it would form until it had pushed the Fermi level back.", "Another form of this crystal is 1 meV per atom lower, so this one may be unstable to a distortion that this supercell can't hold.", "The remaining notes are on the crystal's structure and ground state.", "Without spin–orbit coupling, a wide gap in r²SCAN of an oxide of Bi is typically within about 10% of the measured edge of absorption."], "on_the_method": {"known_error": "Twenty donors' levels were 0.15 eV from measured ones on average, but the seven deeper than 0.1 eV were 0.4 off and the worst 1.4; formation energies were 0.5 eV off for Schottky and Frenkel pairs, nearly all in halides, and a like calculation of neutral oxygen vacancies was 0.8 eV off."}}, "run_times": {"this_property": ["Our DFT code, r²SCAN single point (9 atoms, 96 k-points): 7 s on 4 vCPUs (AMD EPYC).", "Our DFT code, HSE06 single point with band energies (9 atoms, 96 k-points, bands at 2 k-points): 46 s on 16 vCPUs (Intel Xeon).", "Our DFT code, r²SCAN single point with band energies (9 atoms, 150 k-points, bands at 4 k-points): 14 s on 4 vCPUs (Intel Xeon).", "Our DFT code, r²SCAN DFPT Γ-point phonons, permittivity and Born charges with their ground state (9 atoms, 96 k-points, further k-points of its own for the field's response): 39 s on 16 vCPUs (Intel Xeon).", "pydefect, finite-size charge corrections, 12 runs: 2 to 4 s each on 4 vCPUs (AMD EPYC), summing to 38 s.", "Its runs, timed or not, include those on the perfect crystal, and any on an element, but not those behind its hull of competing phases."]}}